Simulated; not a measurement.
{"formula": "Zr2Ni2AlSb", "space_group": "I-42d", "property": "spin–orbit splittings at the band edges", "method": {"name": "r²SCAN with spin–orbit coupling", "program": "dft", "known_error": "In our tests on 11 semiconductors with no atom heavier than tellurium, r²SCAN's split-off energies were typically 5% under the measured ones (in Carrier and Wei, arXiv:cond-mat/0403409), while its gaps are usually too narrow, and its spin splittings have had only one test against measurement (Sakano et al., arXiv:1205.3005)."}, "notes": ["The bands, and so the gap, were made self-consistent with spin–orbit coupling, with no atom moved.", "Coordinates of k are in the reciprocal axes of the conventional cell.", "The remaining notes are on the crystal's structure and ground state.", "In an intermetallic compound, boride, carbide or silicide of a transition metal, the gap in r²SCAN can be too wide as well as too narrow."], "values": {"r²SCAN_gap_without_the_coupling_eV": 0.68, "r²SCAN_gap_with_the_coupling_eV": 0.68, "valence_top_at": "near k = (0.05, 0, 0.97)", "conduction_bottom_at": "Γ", "valence_spin_splitting_meV": 14, "conduction_spin_splitting_meV": 0, "conduction_spin_splitting_coefficient_α_eV_Å": 0.06}, "structure": {"cell": {"a": 6.022, "c": 12.049}, "sites": [["Zr", "8c", 0, 0, 0.244], ["Ni", "8d", 0.2454, 0.25, 0.125], ["Al", "4a", 0, 0, 0], ["Sb", "4b", 0, 0, 0.5]], "relaxed_in": "r²SCAN", "starting_structure": "a calculated one from the Open Quantum Materials Database"}, "ground_state": {"method": "r²SCAN", "program": "dft", "energy_above_hull_meV_per_atom": 0, "magnetic_order": "none"}, "notes_on_the_results": {"notes": ["Without the coupling, neither edge is a threefold level that lies clear of the other bands, so no split-off energy is given.", "Spins at the valence edge: the band's two branches lie 14 meV apart. The edge lies 0.057 Å⁻¹ from the zone-boundary point k = (0, 0, 1), where time reversal makes them meet, and 3.5 meV higher than the band there. At that point the level is fourfold, or nearly, so no one linear coefficient describes it. In the directions that were tried, a step of 0.004 Å⁻¹ parts the two levels nearest the gap as an α of up to 0.08 eV Å would, which doesn't count.", "Spins at the conduction edge: the band's two branches lie within 1 meV of each other. Near Γ they part by 2αk, with a linear coefficient α of 0.06 eV Å across [0 0 1] and next to nothing along it. The spins turn the opposite way to k as k goes round the point, in Dresselhaus's pattern. Their component along any one axis makes up at most 50% of their squared length, with each direction of k weighted by its splitting squared. Rashba's pattern makes up 0% of the spins' squared length, with the same weights."]}, "run_times": {"this_property": ["r²SCAN+SOC single point with band energies (12 atoms, 75 k-points, with a search for the band edges over many further k-points): 55 s on 16 vCPUs (AMD EPYC)."]}}